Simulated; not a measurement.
{"series": "On HfF₄(-111), one Hf atom takes one NMe₂ after another", "what_changes": "their number", "about": "These values are gathered from the members' own records, and the series may have further members that aren't given here. A pair of members is compared in the methods that have both. The methods disagree on it if two put it in opposite orders, each by more than any stated margin, and it's otherwise too close to tell if one is within that margin. Signs are counted likewise. A percentage is null where the mean size is within the margin. Agreement between methods doesn't show that they're right.", "quantities": [{"quantity": "the energy to take up the last ligand from its acid, in eV", "methods_and_checks": ["A model of a step in thermal atomic layer etching. Materials and reagents are varied systematically, so this pair needn't be a known or workable etch. Each value is the energy of its equation's right side less the left, so a large positive one is a very unfavourable step. What isn't in square brackets is a gas. Each gas is the one written molecule, though some would condense or form dimers, as those of Al and Ga do strongly. Plane-wave PAW DFT, with no zero-point terms. Learned potentials proposed the structures, r²SCAN+rVV10 converged them, and any other method is a single point on those. RPBE has no dispersion term, so can put a state that dispersion binds, as it does a large adsorbed molecule, far too high. This sort missed our check against the temperatures at which chlorosilanes and TiCl₄ begin to etch fluoride powders, which tests only an order. Over 17 cases, the energy of an atom's whole removal from one flat face in r²SCAN+rVV10 put 28 of 38 like pairs (74%) in the measured order, where the mark was 75% and chance gives 50%. Those cases rest on seven slabs, and no other ligand or sort of surface was tested. With two or more ligands on the atom, one search alone can miss a far lower form. "], "members": [{"member": "1", "note": "[surface] + HNMe₂ → [Hf with 1 NMe₂] + HF. NMe₂ is dimethylamide. This slab ends otherwise than ZrF₄'s of the same face, with two terminal F on the site for one, so their difference isn't the element's.", "r²SCAN+rVV10": 0.74, "HSE06-D3(BJ)": 0.68, "rev-vdW-DF2": 0.73, "RPBE": 1.2, "ωB97M-V": 0.74}, {"member": "2", "note": "[Hf with 1 NMe₂] + HNMe₂ → [Hf with 2 NMe₂] + HF. NMe₂ is dimethylamide. By a learned potential, the surface with 2 NMe₂ on its Hf atom and 2 F fewer is metastable by about 0.4 eV. This slab ends otherwise than ZrF₄'s of the same face, with two terminal F on the site for one, so their difference isn't the element's.", "r²SCAN+rVV10": 0.94, "HSE06-D3(BJ)": 0.86, "rev-vdW-DF2": 0.91, "RPBE": 1.31, "ωB97M-V": 0.91}, {"member": "3", "note": "[Hf with 2 NMe₂] + HNMe₂ → [Hf with 3 NMe₂] + HF. NMe₂ is dimethylamide. By a learned potential, the surface with 3 NMe₂ on its Hf atom and 3 F fewer is metastable by about 0.6 eV. This slab ends otherwise than ZrF₄'s of the same face, with two terminal F on the site for one, so their difference isn't the element's.", "r²SCAN+rVV10": 1.12, "HSE06-D3(BJ)": 1.13, "rev-vdW-DF2": 1.15, "RPBE": 2.08, "ωB97M-V": 1.08}, {"member": "4", "note": "[Hf with 3 NMe₂] + HNMe₂ → [Hf with 4 NMe₂] + HF. NMe₂ is dimethylamide. By a learned potential, the surface with 3 NMe₂ on its Hf atom and 3 F fewer is metastable by about 0.6 eV. This slab ends otherwise than ZrF₄'s of the same face, with two terminal F on the site for one, so their difference isn't the element's.", "r²SCAN+rVV10": 2.29, "HSE06-D3(BJ)": 2.3, "rev-vdW-DF2": 2.34, "RPBE": 3.44, "ωB97M-V": 2.19}], "agreement": {"margin": 0.03, "all methods but RPBE": {"on_each_member's_sign": {"agree": 4, "disagree": 0}, "on_each_pair's_order": {"agree": 6, "disagree": 0}}, "all methods": {"on_each_member's_sign": {"agree": 4, "disagree": 0}, "on_each_pair's_order": {"agree": 6, "disagree": 0}}, "HSE06-D3(BJ) against r²SCAN+rVV10": {"on_each_member's_sign": {"agree": 4, "disagree": 0}, "on_each_pair's_order": {"agree": 6, "disagree": 0}, "mean_difference": -0.03, "mean_absolute_difference_as_percent_of_the_mean_size": 3.1, "mean_absolute_difference_in_changes_between_members_as_percent_of_their_mean_size": 7.0}, "rev-vdW-DF2 against r²SCAN+rVV10": {"on_each_member's_sign": {"agree": 4, "disagree": 0}, "on_each_pair's_order": {"agree": 6, "disagree": 0}, "mean_difference": 0.01, "mean_absolute_difference_as_percent_of_the_mean_size": 2.4, "mean_absolute_difference_in_changes_between_members_as_percent_of_their_mean_size": 5.8}, "ωB97M-V against r²SCAN+rVV10": {"on_each_member's_sign": {"agree": 4, "disagree": 0}, "on_each_pair's_order": {"agree": 6, "disagree": 0}, "mean_difference": -0.0425, "mean_absolute_difference_as_percent_of_the_mean_size": 3.3, "mean_absolute_difference_in_changes_between_members_as_percent_of_their_mean_size": 6.4}, "RPBE against r²SCAN+rVV10": {"on_each_member's_sign": {"agree": 4, "disagree": 0}, "on_each_pair's_order": {"agree": 6, "disagree": 0}, "mean_difference": 0.735, "mean_absolute_difference_as_percent_of_the_mean_size": 57.8, "mean_absolute_difference_in_changes_between_members_as_percent_of_their_mean_size": 58.8}}}, {"quantity": "the energy for the atom to leave with its ligands, in eV", "methods_and_checks": ["A model of a step in thermal atomic layer etching. Materials and reagents are varied systematically, so this pair needn't be a known or workable etch. Each value is the energy of its equation's right side less the left, so a large positive one is a very unfavourable step. What isn't in square brackets is a gas. Each gas is the one written molecule, though some would condense or form dimers, as those of Al and Ga do strongly. Plane-wave PAW DFT, with no zero-point terms. Learned potentials proposed the structures, r²SCAN+rVV10 converged them, and any other method is a single point on those. RPBE has no dispersion term, so can put a state that dispersion binds, as it does a large adsorbed molecule, far too high. This sort missed our check against the temperatures at which chlorosilanes and TiCl₄ begin to etch fluoride powders, which tests only an order. Over 17 cases, the energy of an atom's whole removal from one flat face in r²SCAN+rVV10 put 28 of 38 like pairs (74%) in the measured order, where the mark was 75% and chance gives 50%. Those cases rest on seven slabs, and no other ligand or sort of surface was tested. With two or more ligands on the atom, one search alone can miss a far lower form. "], "members": [{"member": "1", "note": "[Hf with 1 NMe₂] → [vacancy] + HfF₃(NMe₂). This slab ends otherwise than ZrF₄'s of the same face, with two terminal F on the site for one, so their difference isn't the element's.", "r²SCAN+rVV10": 3.32, "HSE06-D3(BJ)": 3.16, "rev-vdW-DF2": 2.67, "RPBE": 1.14, "ωB97M-V": 3.31}, {"member": "2", "note": "[Hf with 2 NMe₂] → [vacancy] + HfF₂(NMe₂)₂. By a learned potential, the surface with 2 NMe₂ on its Hf atom and 2 F fewer is metastable by about 0.4 eV. This slab ends otherwise than ZrF₄'s of the same face, with two terminal F on the site for one, so their difference isn't the element's.", "r²SCAN+rVV10": 3.54, "HSE06-D3(BJ)": 3.4, "rev-vdW-DF2": 2.87, "RPBE": 1.08, "ωB97M-V": 3.55}, {"member": "3", "note": "[Hf with 3 NMe₂] → [vacancy] + HfF(NMe₂)₃. By a learned potential, the surface with 3 NMe₂ on its Hf atom and 3 F fewer is metastable by about 0.6 eV. This slab ends otherwise than ZrF₄'s of the same face, with two terminal F on the site for one, so their difference isn't the element's.", "r²SCAN+rVV10": 3.61, "HSE06-D3(BJ)": 3.4, "rev-vdW-DF2": 2.86, "RPBE": 0.32, "ωB97M-V": 3.65}, {"member": "4", "note": "[Hf with 4 NMe₂] → [vacancy] + Hf(NMe₂)₄. This slab ends otherwise than ZrF₄'s of the same face, with two terminal F on the site for one, so their difference isn't the element's.", "r²SCAN+rVV10": 2.65, "HSE06-D3(BJ)": 2.34, "rev-vdW-DF2": 1.78, "ωB97M-V": 2.75}]}, {"quantity": "the energy of the whole removal from this site, in eV", "methods_and_checks": ["A model of a step in thermal atomic layer etching. Materials and reagents are varied systematically, so this pair needn't be a known or workable etch. Each value is the energy of its equation's right side less the left, so a large positive one is a very unfavourable step. What isn't in square brackets is a gas. Each gas is the one written molecule, though some would condense or form dimers, as those of Al and Ga do strongly. Plane-wave PAW DFT, with no zero-point terms. Learned potentials proposed the structures, r²SCAN+rVV10 converged them, and any other method is a single point on those. RPBE has no dispersion term, so can put a state that dispersion binds, as it does a large adsorbed molecule, far too high. This sort missed our check against the temperatures at which chlorosilanes and TiCl₄ begin to etch fluoride powders, which tests only an order. Over 17 cases, the energy of an atom's whole removal from one flat face in r²SCAN+rVV10 put 28 of 38 like pairs (74%) in the measured order, where the mark was 75% and chance gives 50%. Those cases rest on seven slabs, and no other ligand or sort of surface was tested. With two or more ligands on the atom, one search alone can miss a far lower form. "], "members": [{"member": "1", "note": "[surface] + HNMe₂ → [vacancy] + HfF₃(NMe₂) + HF. This slab ends otherwise than ZrF₄'s of the same face, with two terminal F on the site for one, so their difference isn't the element's.", "r²SCAN+rVV10": 4.06, "HSE06-D3(BJ)": 3.83, "rev-vdW-DF2": 3.4, "RPBE": 2.33, "ωB97M-V": 4.05}, {"member": "2", "note": "[surface] + 2 HNMe₂ → [vacancy] + HfF₂(NMe₂)₂ + 2 HF. This slab ends otherwise than ZrF₄'s of the same face, with two terminal F on the site for one, so their difference isn't the element's.", "r²SCAN+rVV10": 5.22, "HSE06-D3(BJ)": 4.93, "rev-vdW-DF2": 4.51, "RPBE": 3.6, "ωB97M-V": 5.2}, {"member": "3", "note": "[surface] + 3 HNMe₂ → [vacancy] + HfF(NMe₂)₃ + 3 HF. This slab ends otherwise than ZrF₄'s of the same face, with two terminal F on the site for one, so their difference isn't the element's.", "r²SCAN+rVV10": 6.41, "HSE06-D3(BJ)": 6.06, "rev-vdW-DF2": 5.65, "RPBE": 4.92, "ωB97M-V": 6.38}, {"member": "4", "note": "[surface] + 4 HNMe₂ → [vacancy] + Hf(NMe₂)₄ + 4 HF. This slab ends otherwise than ZrF₄'s of the same face, with two terminal F on the site for one, so their difference isn't the element's.", "r²SCAN+rVV10": 7.73, "HSE06-D3(BJ)": 7.3, "rev-vdW-DF2": 6.91, "RPBE": 6.37, "ωB97M-V": 7.67}], "agreement": {"margin": 0.03, "all methods but RPBE": {"on_each_member's_sign": {"agree": 4, "disagree": 0}, "on_each_pair's_order": {"agree": 6, "disagree": 0}}, "all methods": {"on_each_member's_sign": {"agree": 4, "disagree": 0}, "on_each_pair's_order": {"agree": 6, "disagree": 0}}, "HSE06-D3(BJ) against r²SCAN+rVV10": {"on_each_member's_sign": {"agree": 4, "disagree": 0}, "on_each_pair's_order": {"agree": 6, "disagree": 0}, "mean_difference": -0.325, "mean_absolute_difference_as_percent_of_the_mean_size": 5.6, "mean_absolute_difference_in_changes_between_members_as_percent_of_their_mean_size": 5.4}, "rev-vdW-DF2 against r²SCAN+rVV10": {"on_each_member's_sign": {"agree": 4, "disagree": 0}, "on_each_pair's_order": {"agree": 6, "disagree": 0}, "mean_difference": -0.737, "mean_absolute_difference_as_percent_of_the_mean_size": 12.6, "mean_absolute_difference_in_changes_between_members_as_percent_of_their_mean_size": 4.3}, "ωB97M-V against r²SCAN+rVV10": {"on_each_member's_sign": {"agree": 4, "disagree": 0}, "on_each_pair's_order": {"agree": 6, "disagree": 0}, "mean_difference": -0.03, "mean_absolute_difference_as_percent_of_the_mean_size": 0.5, "mean_absolute_difference_in_changes_between_members_as_percent_of_their_mean_size": 1.3}, "RPBE against r²SCAN+rVV10": {"on_each_member's_sign": {"agree": 4, "disagree": 0}, "on_each_pair's_order": {"agree": 6, "disagree": 0}, "mean_difference": -1.55, "mean_absolute_difference_as_percent_of_the_mean_size": 26.5, "mean_absolute_difference_in_changes_between_members_as_percent_of_their_mean_size": 10.2}}}, {"quantity": "the energy of the whole removal from the bulk crystal, in eV", "methods_and_checks": ["A model of a step in thermal atomic layer etching. Materials and reagents are varied systematically, so this pair needn't be a known or workable etch. Each value is the energy of its equation's right side less the left, so a large positive one is a very unfavourable step. What isn't in square brackets is a gas. Each gas is the one written molecule, though some would condense or form dimers, as those of Al and Ga do strongly. Plane-wave PAW DFT, with no zero-point terms. Learned potentials proposed the structures, r²SCAN+rVV10 converged them, and any other method is a single point on those. RPBE has no dispersion term, so can put a state that dispersion binds, as it does a large adsorbed molecule, far too high. This sort missed our check against the temperatures at which chlorosilanes and TiCl₄ begin to etch fluoride powders, which tests only an order. Over 17 cases, the energy of an atom's whole removal from one flat face in r²SCAN+rVV10 put 28 of 38 like pairs (74%) in the measured order, where the mark was 75% and chance gives 50%. Those cases rest on seven slabs, and no other ligand or sort of surface was tested. With two or more ligands on the atom, one search alone can miss a far lower form. "], "members": [{"member": "1", "note": "[Hf's share of the crystal] + HNMe₂ → HfF₃(NMe₂) + HF.", "r²SCAN+rVV10": 3.83, "HSE06-D3(BJ)": 3.42, "rev-vdW-DF2": 3.03, "ωB97M-V": 3.87}, {"member": "2", "note": "[Hf's share of the crystal] + 2 HNMe₂ → HfF₂(NMe₂)₂ + 2 HF.", "r²SCAN+rVV10": 4.98, "HSE06-D3(BJ)": 4.52, "rev-vdW-DF2": 4.14, "RPBE": 2.92, "ωB97M-V": 5.02}, {"member": "3", "note": "[Hf's share of the crystal] + 3 HNMe₂ → HfF(NMe₂)₃ + 3 HF.", "r²SCAN+rVV10": 6.17, "HSE06-D3(BJ)": 5.65, "rev-vdW-DF2": 5.28, "RPBE": 4.24, "ωB97M-V": 6.2}, {"member": "4", "note": "[Hf's share of the crystal] + 4 HNMe₂ → Hf(NMe₂)₄ + 4 HF.", "r²SCAN+rVV10": 7.5, "HSE06-D3(BJ)": 6.89, "rev-vdW-DF2": 6.54, "RPBE": 5.7, "ωB97M-V": 7.49}]}, {"quantity": "the energy to take up the last ligand from another reagent, in eV", "methods_and_checks": ["A model of a step in thermal atomic layer etching. Materials and reagents are varied systematically, so this pair needn't be a known or workable etch. Each value is the energy of its equation's right side less the left, so a large positive one is a very unfavourable step. What isn't in square brackets is a gas. Each gas is the one written molecule, though some would condense or form dimers, as those of Al and Ga do strongly. Plane-wave PAW DFT, with no zero-point terms. Learned potentials proposed the structures, r²SCAN+rVV10 converged them, and any other method is a single point on those. RPBE has no dispersion term, so can put a state that dispersion binds, as it does a large adsorbed molecule, far too high. This sort missed our check against the temperatures at which chlorosilanes and TiCl₄ begin to etch fluoride powders, which tests only an order. Over 17 cases, the energy of an atom's whole removal from one flat face in r²SCAN+rVV10 put 28 of 38 like pairs (74%) in the measured order, where the mark was 75% and chance gives 50%. Those cases rest on seven slabs, and no other ligand or sort of surface was tested. With two or more ligands on the atom, one search alone can miss a far lower form. "], "members": [{"member": "1", "note": "[surface] + Ga(NMe₂)₃ → [Hf with 1 NMe₂] + GaF(NMe₂)₂. This slab ends otherwise than ZrF₄'s of the same face, with two terminal F on the site for one, so their difference isn't the element's.", "r²SCAN+rVV10": 0.01, "HSE06-D3(BJ)": -0.01, "rev-vdW-DF2": 0.04, "RPBE": 0.29, "ωB97M-V": 0.04}, {"member": "2", "note": "[Hf with 1 NMe₂] + Ga(NMe₂)₃ → [Hf with 2 NMe₂] + GaF(NMe₂)₂. By a learned potential, the surface with 2 NMe₂ on its Hf atom and 2 F fewer is metastable by about 0.4 eV. This slab ends otherwise than ZrF₄'s of the same face, with two terminal F on the site for one, so their difference isn't the element's.", "r²SCAN+rVV10": 0.2, "HSE06-D3(BJ)": 0.17, "rev-vdW-DF2": 0.22, "RPBE": 0.4, "ωB97M-V": 0.21}, {"member": "3", "note": "[Hf with 2 NMe₂] + Ga(NMe₂)₃ → [Hf with 3 NMe₂] + GaF(NMe₂)₂. By a learned potential, the surface with 3 NMe₂ on its Hf atom and 3 F fewer is metastable by about 0.6 eV. This slab ends otherwise than ZrF₄'s of the same face, with two terminal F on the site for one, so their difference isn't the element's.", "r²SCAN+rVV10": 0.38, "HSE06-D3(BJ)": 0.45, "rev-vdW-DF2": 0.46, "RPBE": 1.17, "ωB97M-V": 0.38}, {"member": "4", "note": "[Hf with 3 NMe₂] + Ga(NMe₂)₃ → [Hf with 4 NMe₂] + GaF(NMe₂)₂. By a learned potential, the surface with 3 NMe₂ on its Hf atom and 3 F fewer is metastable by about 0.6 eV. This slab ends otherwise than ZrF₄'s of the same face, with two terminal F on the site for one, so their difference isn't the element's.", "r²SCAN+rVV10": 1.56, "HSE06-D3(BJ)": 1.62, "rev-vdW-DF2": 1.65, "RPBE": 2.53, "ωB97M-V": 1.49}], "agreement": {"margin": 0.03, "all methods but RPBE": {"on_each_member's_sign": {"agree": 3, "disagree": 0, "too_close_to_tell": 1}, "on_each_pair's_order": {"agree": 6, "disagree": 0}}, "all methods": {"on_each_member's_sign": {"agree": 3, "disagree": 0, "too_close_to_tell": 1}, "on_each_pair's_order": {"agree": 6, "disagree": 0}}, "HSE06-D3(BJ) against r²SCAN+rVV10": {"on_each_member's_sign": {"agree": 3, "disagree": 0, "too_close_to_tell": 1}, "on_each_pair's_order": {"agree": 6, "disagree": 0}, "mean_difference": 0.02, "mean_absolute_difference_as_percent_of_the_mean_size": 8.4, "mean_absolute_difference_in_changes_between_members_as_percent_of_their_mean_size": 7.9}, "rev-vdW-DF2 against r²SCAN+rVV10": {"on_each_member's_sign": {"agree": 3, "disagree": 0, "too_close_to_tell": 1}, "on_each_pair's_order": {"agree": 6, "disagree": 0}, "mean_difference": 0.055, "mean_absolute_difference_as_percent_of_the_mean_size": 10.2, "mean_absolute_difference_in_changes_between_members_as_percent_of_their_mean_size": 5.4}, "ωB97M-V against r²SCAN+rVV10": {"on_each_member's_sign": {"agree": 3, "disagree": 0, "too_close_to_tell": 1}, "on_each_pair's_order": {"agree": 6, "disagree": 0}, "mean_difference": -0.0075, "mean_absolute_difference_as_percent_of_the_mean_size": 5.1, "mean_absolute_difference_in_changes_between_members_as_percent_of_their_mean_size": 6.4}, "RPBE against r²SCAN+rVV10": {"on_each_member's_sign": {"agree": 3, "disagree": 0, "too_close_to_tell": 1}, "on_each_pair's_order": {"agree": 6, "disagree": 0}, "mean_difference": 0.56, "mean_absolute_difference_as_percent_of_the_mean_size": 104.2, "mean_absolute_difference_in_changes_between_members_as_percent_of_their_mean_size": 58.4}}}, {"quantity": "the energy of the whole removal from this site by that reagent, in eV", "methods_and_checks": ["A model of a step in thermal atomic layer etching. Materials and reagents are varied systematically, so this pair needn't be a known or workable etch. Each value is the energy of its equation's right side less the left, so a large positive one is a very unfavourable step. What isn't in square brackets is a gas. Each gas is the one written molecule, though some would condense or form dimers, as those of Al and Ga do strongly. Plane-wave PAW DFT, with no zero-point terms. Learned potentials proposed the structures, r²SCAN+rVV10 converged them, and any other method is a single point on those. RPBE has no dispersion term, so can put a state that dispersion binds, as it does a large adsorbed molecule, far too high. This sort missed our check against the temperatures at which chlorosilanes and TiCl₄ begin to etch fluoride powders, which tests only an order. Over 17 cases, the energy of an atom's whole removal from one flat face in r²SCAN+rVV10 put 28 of 38 like pairs (74%) in the measured order, where the mark was 75% and chance gives 50%. Those cases rest on seven slabs, and no other ligand or sort of surface was tested. With two or more ligands on the atom, one search alone can miss a far lower form. "], "members": [{"member": "1", "note": "[surface] + Ga(NMe₂)₃ → [vacancy] + HfF₃(NMe₂) + GaF(NMe₂)₂. This slab ends otherwise than ZrF₄'s of the same face, with two terminal F on the site for one, so their difference isn't the element's.", "r²SCAN+rVV10": 3.32, "HSE06-D3(BJ)": 3.15, "rev-vdW-DF2": 2.71, "RPBE": 1.42, "ωB97M-V": 3.35}, {"member": "2", "note": "[surface] + 2 Ga(NMe₂)₃ → [vacancy] + HfF₂(NMe₂)₂ + 2 GaF(NMe₂)₂. This slab ends otherwise than ZrF₄'s of the same face, with two terminal F on the site for one, so their difference isn't the element's.", "r²SCAN+rVV10": 3.75, "HSE06-D3(BJ)": 3.57, "rev-vdW-DF2": 3.13, "RPBE": 1.77, "ωB97M-V": 3.8}, {"member": "3", "note": "[surface] + 3 Ga(NMe₂)₃ → [vacancy] + HfF(NMe₂)₃ + 3 GaF(NMe₂)₂. This slab ends otherwise than ZrF₄'s of the same face, with two terminal F on the site for one, so their difference isn't the element's.", "r²SCAN+rVV10": 4.2, "HSE06-D3(BJ)": 4.02, "rev-vdW-DF2": 3.57, "RPBE": 2.19, "ωB97M-V": 4.29}, {"member": "4", "note": "[surface] + 4 Ga(NMe₂)₃ → [vacancy] + Hf(NMe₂)₄ + 4 GaF(NMe₂)₂. This slab ends otherwise than ZrF₄'s of the same face, with two terminal F on the site for one, so their difference isn't the element's.", "r²SCAN+rVV10": 4.79, "HSE06-D3(BJ)": 4.57, "rev-vdW-DF2": 4.14, "RPBE": 2.73, "ωB97M-V": 4.88}], "agreement": {"margin": 0.03, "all methods but RPBE": {"on_each_member's_sign": {"agree": 4, "disagree": 0}, "on_each_pair's_order": {"agree": 6, "disagree": 0}}, "all methods": {"on_each_member's_sign": {"agree": 4, "disagree": 0}, "on_each_pair's_order": {"agree": 6, "disagree": 0}}, "HSE06-D3(BJ) against r²SCAN+rVV10": {"on_each_member's_sign": {"agree": 4, "disagree": 0}, "on_each_pair's_order": {"agree": 6, "disagree": 0}, "mean_difference": -0.188, "mean_absolute_difference_as_percent_of_the_mean_size": 4.7, "mean_absolute_difference_in_changes_between_members_as_percent_of_their_mean_size": 3.1}, "rev-vdW-DF2 against r²SCAN+rVV10": {"on_each_member's_sign": {"agree": 4, "disagree": 0}, "on_each_pair's_order": {"agree": 6, "disagree": 0}, "mean_difference": -0.628, "mean_absolute_difference_as_percent_of_the_mean_size": 15.6, "mean_absolute_difference_in_changes_between_members_as_percent_of_their_mean_size": 2.7}, "ωB97M-V against r²SCAN+rVV10": {"on_each_member's_sign": {"agree": 4, "disagree": 0}, "on_each_pair's_order": {"agree": 6, "disagree": 0}, "mean_difference": 0.065, "mean_absolute_difference_as_percent_of_the_mean_size": 1.6, "mean_absolute_difference_in_changes_between_members_as_percent_of_their_mean_size": 4.5}, "RPBE against r²SCAN+rVV10": {"on_each_member's_sign": {"agree": 4, "disagree": 0}, "on_each_pair's_order": {"agree": 6, "disagree": 0}, "mean_difference": -1.99, "mean_absolute_difference_as_percent_of_the_mean_size": 49.5, "mean_absolute_difference_in_changes_between_members_as_percent_of_their_mean_size": 10.5}}}]}